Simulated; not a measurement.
{"formula": "SrFeIrO6", "space_group": "P312", "property": "band gap and magnetic moments under pressure", "method": {"name": "r²SCAN+U (U = 2.5 eV on Fe), from cells of slightly less and more volume with the shape and atoms relaxed, at 0 K", "program": "dft", "known_error": "In our tests of r²SCAN on nine mostly stiff crystals without moments, the gap's dE/d ln V was on average 1.0 eV from the measured one and its dE/dP 7 meV per GPa, though a soft crystal's error per GPa can be many times that, and those tests say nothing of a magnet's slopes."}, "notes": ["The slopes leave out spin–orbit coupling, which can change them.", "The remaining notes are on the crystal's structure and ground state.", "With spin–orbit coupling a gap in r²SCAN+U is usually too narrow, so it needn't be nearer the real one than the gap without.", "The magnetic orders were compared without spin–orbit coupling, which is strong on Ir, and can change which is lowest.", "r²SCAN+U can choose the wrong magnetic order, or give one to a crystal that really has none."], "caution": "Some of these results are doubtful; see the notes after them.", "structure": {"cell": {"a": 5.121, "c": 5.391}, "sites": [["Sr", "1a", 0, 0, 0], ["Fe", "1d", "1/3", "2/3", 0.5], ["Ir", "1f", "2/3", "1/3", 0.5], ["O", "6l", 0.3757, 0.0045, 0.6978]], "relaxed_in": "r²SCAN+U (U = 2.5 eV on Fe)", "starting_structure": "a calculated one from the Alexandria database"}, "values": {"gap_slope_with_pressure_meV_per_GPa": -5.1, "gap_slope_with_log_volume_eV": 0.48, "least_direct_gap_slope_with_log_volume_eV": 0.49, "log_moment_slope_with_log_volume": 0.17, "hydrostatic_bulk_modulus_GPa": 93.9}, "ground_state": {"method": "r²SCAN+U", "program": "dft", "energy_above_hull_meV_per_atom": 46, "band_gap_eV": 0.63, "band_gap_with_spin_orbit_eV": 0.46, "magnetic_order": "antiferromagnetic", "kind_of_order_is_decided_in_this_method": false}, "notes_on_the_results": {"notes": ["With 2% less and more volume (steps of 0.02 in ln V), and the shape and atoms relaxed, in the same magnetic order, the pressure changes by +1.97 and −1.79 GPa, which is a bulk modulus of 93.9 GPa. Each 1% of volume changes a by 0.19% and c by 0.61%.", "The r²SCAN+U gap changes by −12 meV when squeezed and by +7 meV when stretched, so dE/d ln V is 0.48 eV and dE/dP is −5.1 meV per GPa. The two sides differ, so that slope is rough.", "The least direct gap changes by −11 meV when squeezed and by +9 meV when stretched, so its dE/d ln V is 0.49 eV and its dE/dP is −5.2 meV per GPa.", "The integral of the spin density's size, which is 0.76 μB per atom, changes by −0.34% when squeezed and by +0.33% when stretched, so d ln m/d ln V is 0.17.", "A slope of under 1 eV in the volume is within the method's error, so even its sign is unsure.", "The remaining notes are on the crystal's structure and ground state.", "The magnetic order is undecided, since the states that were compared may fill their orbitals differently.", "In its magnetic order, a distortion strains the crystal by up to 2.0% and shifts atoms by up to 0.09 Å, which is averaged out in the structure that is given.", "The crystal has moments on Ir, which has no U, and in our tests on such compounds the gap in r²SCAN+U was typically a third of HSE06's."]}, "run_times": {"this_property": ["r²SCAN+U relaxation in a fixed cell, 9 runs (18 atoms, 150 k-points, spin-polarised): from 19 s (1 step) to 58 s (6 steps) on 16 vCPUs (AMD EPYC), summing to 6.4 min.", "r²SCAN+U single point with band energies, 3 runs (18 atoms, 150 k-points, spin-polarised): from 29 s (bands at 43 k-points) to 40 s (bands at 62 k-points) on 16 vCPUs (AMD EPYC), summing to 99 s.", "Together these used 2.1 vCPU-hours."]}}